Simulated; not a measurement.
{"formula": "NaNpO2(CO3)", "space_group": "Pmn2_1", "property": "surface energy and band edges", "of": {"face": "(0 0 1)", "terminations": ["half a plane of Na, with O at 0.78 Å beneath it as cut", "half a plane of Na, with O at 0.87 Å beneath it as cut"]}, "method": {"name": "r²SCAN on a slab", "program": "dft"}, "notes": ["The cut leaves half of one plane on each side, and a face that ends in a whole plane can have very different values.", "The cut breaks 16.3 Na–O (2.35 to 2.84 Å) bonds per nm², for the two new faces together.", "The slab's two sides differ, so its energy and stress are their means, and any pair of numbers is in the order of the terminations.", "The slab is bare and stoichiometric. A learned potential (PET-OMat) chose its cut.", "The values leave out spin–orbit coupling.", "The remaining notes are on the crystal's structure and ground state.", "A partly filled 5f shell has several states in r²SCAN, and a calculation can end in one that is up to 0.1 eV per atom above the lowest, with another gap and another ranking of the magnetic orders.", "The ground state's moments on neptunium are the spins alone, without the orbital moments that spin–orbit coupling brings. The real moments on neptunium, and their order, may be quite different, or they may vanish.", "r²SCAN puts the filled 5f levels of neptunium too high and the empty ones too low, so the real gap may be much wider than r²SCAN's, as it was by 1.5 to 2 eV in our tests of three dioxides.", "r²SCAN can choose the wrong magnetic order, or give one to a crystal that really has none."], "caution": "Some of these results are doubtful; see the notes after them.", "values": {"mean_surface_energy_J_per_m2": null, "ionisation_energy_eV": null, "electron_affinity_eV": null}, "structure": {"cell": {"a": 4.89, "b": 4.385, "c": 10.602}, "sites": [["Na", "2a", 0, 0.2786, 0], ["Np", "2a", 0, 0.7662, 0.2551], ["C", "2a", 0, 0.85, 0.7518], ["O", "2a", 0, 0.1387, 0.7801], ["O", "2a", 0, 0.742, 0.4267], ["O", "2a", 0, 0.7802, 0.0819], ["O", "4b", 0.2322, 0.723, 0.7382]], "relaxed_in": "r²SCAN", "starting_structure": "a calculated one from the Materials Project", "slab": {"atoms": 64, "thickness_A": 21.2, "surface_cell": {"a": 6.57, "b": 6.57, "gamma": 83.8}}}, "ground_state": {"method": "r²SCAN", "program": "dft", "energy_above_hull_meV_per_atom": 0, "magnetic_order": "ferromagnetic", "kind_of_order_is_decided_in_this_method": false}, "notes_on_the_results": {"notes": ["As cut, the slab has an electric field inside, from a polar cut or from charge that passes between its sides, and it wasn't relaxed. Another termination of this face needn't have one. Such a field tilts a slab's levels, and makes its energy depend on its thickness. So its figures are unreliable, and none is given as a value.", "The remaining notes are on the crystal's structure and ground state.", "The magnetic order is undecided, since the lowest states are too close to rank with confidence."], "on_the_method": {"known_error": "None applies, since it gives no value."}}, "run_times": {"this_property": ["The learned potential PET-OMat, first guess at the structure, which DFT may not use (16 atoms): 8 s on 4 vCPUs (AMD EPYC).", "The learned potential PET-OMat, screening and relaxations of candidate slabs, 5 runs (at most 96 atoms): from 91 s (1 face) to 7.7 min (13 faces) on 16 vCPUs (AMD EPYC), summing to 15 min.", "r²SCAN single point, 12 runs (spin-polarised): from 33 s (32 atoms, 48 k-points) to 36 min (96 atoms, 8 k-points, cell with vacuum) on 16 vCPUs, summing to 2.0 h.", "r²SCAN single point, 3 runs (16 atoms, spin-polarised): from 77 s (64 k-points) to 2.1 min (72 k-points) on 4 vCPUs (Intel Xeon), summing to 5.3 min.", "r²SCAN single point, 5 runs (spin-polarised, cell with vacuum): from 13 min (64 atoms, 8 k-points) to 2.7 h (96 atoms, 45 k-points) on 32 vCPUs, summing to 6.6 h.", "r²SCAN relaxation in a fixed cell, 6 runs (spin-polarised, cell with vacuum): from 6.2 min (48 atoms, 8 k-points, 8 steps) to 3.0 h (64 atoms, 6 k-points, 46 steps) on 16 vCPUs, summing to 6.1 h.", "r²SCAN single point with band energies, 2 runs (spin-polarised, cell with vacuum): 18 min (80 atoms, 18 k-points, bands at 18 k-points) and 31 min (96 atoms, 8 k-points, bands at 14 k-points) on 16 vCPUs.", "r²SCAN single point with band energies (16 atoms, 36 k-points, bands at 1 k-point, spin-polarised): 56 s on 4 vCPUs (Intel Xeon).", "r²SCAN single point with band energies (96 atoms, 8 k-points, bands at 14 k-points, spin-polarised, cell with vacuum): 22 min on 32 vCPUs (AMD EPYC).", "HSE06 single point with band energies, 2 runs (16 atoms, 36 k-points, bands at 1 k-point, spin-polarised): 2.6 to 3.7 min each on 16 vCPUs (Intel Xeon).", "PBEsol+U single point, 2 runs (16 atoms, 18 k-points, spin-polarised): 14 to 37 s each on 4 vCPUs (AMD EPYC).", "PBEsol+U search for the lowest filling of the orbitals (16 atoms, 18 k-points, spin-polarised, light settings): 80 s on 4 vCPUs (AMD EPYC).", "HSE06 single point (48 atoms, 8 k-points, spin-polarised, cell with vacuum): 91 min on 16 vCPUs (Intel Xeon).", "HSE06 single point, with its SCF unconverged (64 atoms, 4 k-points, spin-polarised, cell with vacuum): 26 min on 16 vCPUs (Intel Xeon).", "HSE06 single point, unfinished, 2 runs (64 atoms, 4 k-points, spin-polarised, cell with vacuum): 5.0 h each on 16 vCPUs (Intel Xeon).", "r²SCAN single point, with its SCF unconverged, 2 runs (96 atoms, 8 k-points, spin-polarised, cell with vacuum): 26 to 27 min each on 16 vCPUs (Intel Xeon).", "r²SCAN single point, with its SCF unconverged, 3 runs (96 atoms, 45 k-points, spin-polarised, cell with vacuum): 55 min to 2.1 h each on 32 vCPUs (AMD EPYC), summing to 4.1 h.", "r²SCAN single point, out of memory, 2 runs (96 atoms, 45 k-points, spin-polarised, cell with vacuum): 1 to 2 s each on 32 vCPUs (AMD EPYC).", "Together these used 708 vCPU-hours.", "These runs were for 7 cuts of its faces together."]}}